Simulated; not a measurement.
{"formula": "Rb2NaHgCl5", "space_group": "Cmc2_1", "property": "relaxed structure and formation energy", "method": {"name": "r²SCAN+rVV10", "program": "dft"}, "notes": ["The values with spin–orbit coupling rest on a further run, with no atom moved. All the others leave it out.", "The hull is built from a list of measured and predicted phases of these elements, in the same method. Most of those were relaxed by a learned potential and then loosely by DFT, which in a few left the potential's cell as it was.", "A label such as Rb1 counts that element's sites, in the structure's order.", "The formation energy is relative to bcc Rb, bcc Na, solid Hg and Cl₂ molecules.", "Our list of phases has no other structure of this formula, so none was compared.", "The gap of a halide in r²SCAN+rVV10 is typically 25 to 35% too narrow, by our tests."], "values": {"formation_energy_eV_per_atom": -1.758, "energy_above_hull_meV_per_atom": 50, "cohesive_energy_eV_per_atom": 2.88, "band_gap_eV": 2.89, "gap_is_direct": false, "least_direct_gap_eV": 2.95, "density_g_per_cm3": 3.7, "volume_Å3_per_atom": 28.53, "magnetic_order": "none", "formation_energy_with_spin_orbit_eV_per_atom": -1.754, "band_gap_with_spin_orbit_eV": 2.86, "least_direct_gap_with_spin_orbit_eV": 2.92, "dimensions_of_bonding": 3, "is_polar": true, "nearest_neighbours_Å": {"Hg–Cl": 2.54, "Na–Cl": 2.57, "Rb–Cl": 3.16}, "neighbours": {"Rb1": "8 Cl at 3.16 to 3.66 Å", "Rb2": "8 Cl at 3.18 to 3.49 Å", "Na": "5 Cl (4 at 2.57 to 2.80 and 1 at 3.35 Å) [distorted NaCl₅ trigonal bipyramid]", "Hg": "6 Cl at 2.54 to 2.85 Å [HgCl₆ octahedron, uneven bonds, angles 80 to 101°]", "Cl1": "1 Hg at 2.58 Å, 2 Na at 2.61 Å and 2 Rb at 3.49 and 3.59 Å", "Cl2": "2 Hg at 2.79 Å (101° apart) and 3 Rb (1 at 3.16 and 2 at 3.28 Å)", "Cl3": "1 Na at 2.80 Å, 2 Hg at 2.85 Å and 3 Rb (1 at 3.27 and 2 at 3.66 Å)", "Cl4": "1 Hg at 2.54 Å, 1 Na at 3.35 Å and 4 Rb (2 at 3.41 and 2 at 3.44 Å)", "Cl5": "1 Na at 2.57 Å and 4 Rb (2 at 3.17 and 2 at 3.18 Å)"}, "shortest_distances_of_other_pairs_Å": {"Na–Hg": 3.85}, "lowest_mixture_of_other_formulas": [{"formula": "Rb4HgCl6", "space_group": "R-3c", "share_of_atoms": 0.407, "formation_energy_eV_per_atom": -1.927, "structure_is_by_analogy": true}, {"formula": "RbHgCl3", "space_group": "Pnma", "share_of_atoms": 0.37, "formation_energy_eV_per_atom": -1.474, "structure_is_by_analogy": true}, {"formula": "NaCl", "space_group": "Fm-3m", "share_of_atoms": 0.222, "formation_energy_eV_per_atom": -2.147, "structure_is_from": "the Materials Project"}], "energy_above_that_mixture_meV_per_atom": 50}, "structure": {"cell": {"a": 4.309, "b": 17.784, "c": 13.402}, "sites": [["Rb", "4a", 0, 0.1046, 0], ["Rb", "4a", 0, 0.1396, 0.3898], ["Na", "4a", 0, 0.4601, 0.2351], ["Hg", "4a", 0, 0.2127, 0.6726], ["Cl", "4a", 0, 0.0705, 0.6334], ["Cl", "4a", 0, 0.2794, 0.0404], ["Cl", "4a", 0, 0.3128, 0.3082], ["Cl", "4a", 0, 0.3546, 0.6923], ["Cl", "4a", 0, 0.4908, 0.9152]], "relaxed_in": "r²SCAN+rVV10", "before_relaxation": {"source": "a calculated one from the Alexandria database", "space_group": "Cmc2_1", "cell": {"a": 4.389, "b": 18.367, "c": 14.195}, "sites": [["Rb", "4a", 0, 0.0985, 0], ["Rb", "4a", 0, 0.1349, 0.3819], ["Na", "4a", 0, 0.4419, 0.2314], ["Hg", "4a", 0, 0.2199, 0.6552], ["Cl", "4a", 0, 0.0792, 0.6261], ["Cl", "4a", 0, 0.2739, 0.0253], ["Cl", "4a", 0, 0.2997, 0.2845], ["Cl", "4a", 0, 0.3572, 0.679], ["Cl", "4a", 0, 0.497, 0.8966]]}}, "notes_on_the_results": {"notes": ["DFT reaches this structure both by itself and after a learned potential has taken the relaxation's first steps. No distortion of lower symmetry was looked for, except any that an order of spins or orbitals brings, so the crystal may be unstable against one.", "Through its 5 Cl, Na shares edges with 2 Hg, and corners with 2 Na (Na–Cl–Na 111°) and 1 Hg. Through its 6 Cl, Hg shares edges with 2 Na and 2 Hg, and a corner with 1 Na. That count leaves out Rb.", "No moments survive from a start with parallel spins.", "The band gap is indirect, from a point near k = (0.4, 1, 0.33) to Γ. The least direct gap lies at Γ. Here k is in the reciprocal axes of the conventional cell."], "on_the_method": {"known_error": "On compounds with a large volume per atom in our tests, it missed measured formation enthalpies by 0.06 eV per atom and volumes by 1.7% on average. Its competing phases and elements may have used any of our builds. Put on one zero, their energies agreed within 0.13 meV per atom in nine of ten, but about one magnetic run in fifty ended in another state."}}, "run_times": {"relaxation_and_ground_state": ["The learned potential PET-MAD, first guess at the structure, which DFT may not use (18 atoms): 16 s on 4 vCPUs (AMD EPYC).", "r²SCAN+rVV10 single point, 3 runs (18 atoms, 20 k-points): from 23 s to 47 s (spin-polarised) on 4 vCPUs (Intel Xeon), summing to 1.9 min.", "r²SCAN+rVV10 single point (18 atoms, 96 k-points): 18 s on 16 vCPUs (Intel Xeon).", "r²SCAN+rVV10 relaxation, 2 runs (18 atoms): 14 s (12 k-points, 6 steps) and 32 s (20 k-points, 7 steps) on 16 vCPUs (Intel Xeon).", "r²SCAN+rVV10 single point with band energies, 2 runs (18 atoms, 20 k-points): 22 s (bands at 31 k-points) and 35 s (bands at 55 k-points) on 16 vCPUs (Intel Xeon).", "r²SCAN+rVV10+SOC single point with band energies (18 atoms, 20 k-points, bands at 10 k-points): 31 s on 16 vCPUs (Intel Xeon).", "Together these used 49 vCPU-minutes."]}}